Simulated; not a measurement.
{"formula": "CoNi9Rh2", "space_group": "P4/mmm", "property": "magnetic moments under pressure", "method": {"name": "r²SCAN, from cells of slightly less and more volume with the shape and atoms relaxed, at 0 K", "program": "dft", "known_error": "In our tests of r²SCAN on three strongly magnetic metals, the net moment's fall with pressure was within 12% of the measured one in two of them, but three times too small in YFe₂, and in 29 crystals whose d ln m/d ln V was 1 or more, another meta-GGA found no magnetic order in half, and typically differed by a factor of two in the rest."}, "notes": ["The remaining notes are on the crystal's structure and ground state.", "r²SCAN puts the magnetic metals Cr, Fe and Co too low in energy beside many of their compounds, so one that has been made can seem unstable, most of all where that element is among its competing phases.", "r²SCAN can give a metal moments that are too large, or that the real one lacks, and can choose the wrong order."], "caution": "The crystal's structure or ground state is in some doubt; see the notes after the results.", "values": {"log_moment_slope_with_log_volume": 0.85, "hydrostatic_bulk_modulus_GPa": 218}, "structure": {"cell": {"a": 3.573, "c": 10.566}, "sites": [["Co", "1a", 0, 0, 0], ["Ni", "1c", 0.5, 0.5, 0], ["Ni", "2e", 0, 0.5, 0.5], ["Ni", "2h", 0.5, 0.5, 0.331], ["Ni", "4i", 0, 0.5, 0.1585], ["Rh", "2g", 0, 0, 0.3288]], "relaxed_in": "r²SCAN", "starting_structure": "a calculated one from the Alexandria database"}, "ground_state": {"method": "r²SCAN", "program": "dft", "energy_above_hull_meV_per_atom": 18, "magnetic_order": "ferromagnetic"}, "notes_on_the_results": {"notes": ["With 2% less and more volume (steps of 0.02 in ln V), and the shape and atoms relaxed, in the same magnetic order, the pressure changes by +4.58 and −4.14 GPa, which is a bulk modulus of 218 GPa. Each 1% of volume changes a by 0.33% and c by 0.34%.", "The integral of the spin density's size, which is 1.09 μB per atom, changes by −1.66% when squeezed and by +1.74% when stretched, so d ln m/d ln V is 0.85. The net moment changes by −0.163 and +0.176 μB per formula unit.", "The remaining notes are on the crystal's structure and ground state.", "The ground state leaves out spin–orbit coupling, which is strong on Rh, and can change or remove the moments, and with them the order and any gap."]}, "run_times": {"this_property": ["r²SCAN relaxation in a fixed cell, 7 runs (12 atoms, 726 k-points, spin-polarised): from 25 s (3 steps) to 91 s (1 step) on 16 vCPUs, summing to 6.3 min."]}}